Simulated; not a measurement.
{"formula": "Ti8IrSi2", "space_group": "C2/m", "property": "plasma frequency and Fermi velocity", "method": {"name": "r²SCAN", "program": "The DFT code and BoltzTraP2 26.3.1", "known_error": "In our tests on 28 metals, its plasma frequencies missed the measured ones by 13% in the median and were mostly too high, most of all in the magnets Fe and FeSn, at 1.7 and 2.6 times the measured."}, "notes": ["BoltzTraP2 interpolated the bands from 2576 irreducible k-points. The sums over the Fermi surface are at 300 K, without spin–orbit coupling. The plasma frequency is Drude's, unscreened. All electrons are taken to have one mean free path λ, which isn't calculated. Correlations that make electrons heavier are left out."], "structure": {"cell": {"a": 14.57, "b": 3.968, "c": 6.664, "beta": 114.3}, "sites": [["Ti", "4i", 0.0865, 0, 0.4529], ["Ti", "4i", 0.1734, 0, 0.9198], ["Ti", "4i", 0.318, 0, 0.7271], ["Ti", "4i", 0.4658, 0, 0.2067], ["Ir", "2a", 0, 0, 0], ["Si", "4i", 0.3094, 0, 0.3281]], "relaxed_in": "r²SCAN", "starting_structure": "a calculated one from the Alexandria database"}, "values": {"plasma_frequency_eV": 2.09, "rms_fermi_velocity_1e5_m_per_s": 1.61, "resistivity_times_mean_free_path_1e-16_ohm_m2": 20.7, "lowest_plasma_frequency_eV": 1.88, "highest_plasma_frequency_eV": 2.2, "resistivity_times_mean_free_path_along_best_axis_1e-16_ohm_m2": 18.6, "resistivity_times_mean_free_path_along_worst_axis_1e-16_ohm_m2": 26.8}, "ground_state": {"method": "r²SCAN", "program": "dft", "energy_above_hull_meV_per_atom": 102, "magnetic_order": "none"}, "notes_on_the_results": {"notes": ["The plasma frequency is 2.20 eV at 2° from the normal to the bc plane, 2.16 along b and 1.88 at 2° from c, with a root mean square of 2.09. On their own k-mesh, these sums have 1.02 states per eV and atom at the Fermi level.", "The resistivity times λ is 26.8 × 10⁻¹⁶ Ω m² at 4° from c and 18.6 across that direction, with a harmonic mean of 20.7."]}, "run_times": {"this_property": ["r²SCAN single point with band energies, 8 runs (11 atoms, 240 k-points): from 13 s (bands at 914 k-points) to 49 s (bands at 1,288 k-points) on 16 vCPUs, summing to 4.1 min.", "BoltzTraP2, band interpolation and Boltzmann transport, 4 runs (11 atoms, 7 bands): from 4 s (121 irreducible k-points) to 26 s (2,576 irreducible k-points) on 4 vCPUs (Intel Xeon), summing to 39 s.", "Together these used 69 vCPU-minutes."]}}